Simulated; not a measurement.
{"formula": "ScAu", "space_group": "Pm-3m", "property": "relaxed structure and ground state", "method": {"name": "vdW-DF2", "program": "VASP 6.6.1", "in_general": "The crystal is relaxed with density functional theory in VASP, a plane-wave PAW code, using vdW-DF2, a nonlocal van der Waals functional, with spin. DFT starts from a learned potential's guess (PET-MAD or PET-OMat) where that lies near the starting structure, and from the starting structure too where the guess goes far. A few collinear magnetic orders are tried wherever a moment survives, and the relaxation keeps the starting symmetry unless such an order lowers it. All this is at 0 K, for perfectly ordered crystals, without zero-point energy, spin–orbit coupling or a Hubbard U. VASP gives the energies, forces and stresses, and our own optimiser moves the atoms and the cell, with the stress corrected for the finite cutoff."}, "structure": {"cell": {"a": 3.485}, "sites": [["Sc", "1a", 0, 0, 0], ["Au", "1b", 0.5, 0.5, 0.5]], "relaxed_in": "vdW-DF2", "starting_structure": "a measured one from the Crystallography Open Database", "before_relaxation": {"space_group": "Pm-3m", "cell": {"a": 3.37}, "sites": [["Sc", "1a", 0, 0, 0], ["Au", "1b", 0.5, 0.5, 0.5]]}}, "values": {"volume_Å3_per_atom": 21.17, "density_g_per_cm3": 9.49, "formation_energy_eV_per_atom": -0.839, "band_gap_eV": 0.0, "magnetic_order": "none"}, "measured": ["Measured at an unlisted temperature: a = 3.370 Å (Transactions of the Metallurgical Society of AIME 224, 1082, 1962; COD 1510291). The relaxed volume is 10.6% larger."], "notes_on_the_results": {"notes": ["Relaxed ScAu: space group Pm-3m, 2 atoms in the primitive cell, 21.17 Å³ per atom, 9.49 g/cm³", "Neighbours: Sc has 8 Au at 3.02 Å and 6 Sc at 3.49 Å. Au has 8 Sc at 3.02 Å and 6 Au at 3.49 Å.", "Formation energy: −0.839 eV per atom, from hcp Sc (space group P6_3/mmc) and fcc Au (space group Fm-3m).", "Magnetism: no moments. No lower state came from starting with parallel or opposed spins.", "Band gap (vdW-DF2): none, so it is a metal. The density of states at the Fermi level, averaged over about 0.1 eV, is 0.81 per eV per atom."]}, "run_times": {"this_calculation": ["VASP, vdW-DF2 single point, 7 runs (light settings): from 13 s (2 atoms, 1,024 k-points) to 74 s (4 atoms, 512 k-points, spin-polarised) on 16 vCPUs, summing to 4.5 min.", "The learned potential PET-OMat, finite-difference Hessian to precondition DFT's relaxation, 2 runs (2 atoms): 9 to 10 s each on 4 vCPUs (AMD EPYC).", "VASP, vdW-DF2 relaxation, 2 runs (2 atoms, 3 steps): 39 s (1,024 k-points) and 48 s (2,916 k-points) on 16 vCPUs (Intel Xeon).", "VASP, vdW-DF2 single point with band energies (2 atoms, 11×11×11 k-mesh, bands at 118 k-points): 27 s on 16 vCPUs (Intel Xeon).", "Together these used 1.7 vCPU-hours."]}}